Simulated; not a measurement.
{"formula": "Ta2O5", "space_group": "Cm", "property": "Bader charges", "method": {"name": "r²SCAN, with Bader's analysis of the density", "program": "our DFT code", "known_error": "In our tests on over 100 crystals, our DFT code's and VASP's mean charges of an element differed by 0.01 e in the median, and by about 0.3 e at most, in perchlorates, where our DFT code's match a calculation with all the electrons."}, "notes": ["Sites are numbered by element in the order of the structure's list, and are given only where an element's atoms differ by 0.05 e or more.", "A Bader charge is not an oxidation state: in a salt it's usually smaller, and in an alloy it also counts how the atoms share the space.", "Our own script averages the atoms' charges, and gives any maximum of the density on a bond between two like atoms of a non-metal or metalloid to those atoms.", "The values leave out spin–orbit coupling.", "The remaining notes are on the crystal's structure and ground state.", "In a wide-gap oxide of Ti, V, Nb, Ta, Mo or W, the gap in r²SCAN is typically 0 to 15% below the measured edge of absorption, by our tests."], "caution": "The crystal's structure or ground state is in some doubt; see the notes after the results.", "values": {"mean_charges_e": {"Ta": 3.04, "O": -1.22}, "charges_of_unlike_sites_e": {"Ta1": 3.06, "Ta2": 3.06, "Ta3": 2.97, "Ta4": 3.06, "Ta5": 3.06, "O1": -1.18, "O2": -1.24, "O3": -1.22, "O4": -1.15, "O5": -1.2, "O6": -1.23, "O7": -1.17, "O8": -1.23, "O9": -1.2, "O10": -1.24, "O11": -1.27}, "mean_basin_volumes_Å3": {"Ta": 9.2, "O": 13.5}}, "structure": {"cell": {"a": 12.646, "b": 6.989, "c": 7.149, "beta": 121.84}, "sites": [["Ta", "2a", 0, 0, 0], ["Ta", "2a", 0.0483, 0, 0.5536], ["Ta", "2a", 0.4796, 0, 0.4523], ["Ta", "2a", 0.5438, 0, 0.0457], ["Ta", "4b", 0.2739, 0.2641, 0.0405], ["O", "2a", 0.0739, 0, 0.3191], ["O", "2a", 0.3158, 0, 0.161], ["O", "2a", 0.5091, 0, 0.7394], ["O", "2a", 0.5946, 0, 0.3662], ["O", "2a", 0.7285, 0, 0.1449], ["O", "2a", 0.8262, 0, 0.9456], ["O", "2a", 0.9562, 0, 0.7042], ["O", "4b", 0.1249, 0.208, 0.0603], ["O", "4b", 0.165, 0.1948, 0.737], ["O", "4b", 0.4239, 0.2005, 0.9943], ["O", "4b", 0.4255, 0.269, 0.3751]], "relaxed_in": "r²SCAN", "starting_structure": "a calculated one from the Materials Project"}, "ground_state": {"method": "r²SCAN", "program": "our DFT code", "energy_above_hull_meV_per_atom": 56, "magnetic_order": "none"}, "notes_on_the_results": {"notes": ["The basins leave out 4% of the cell, where the density is under 0.001 electrons per bohr³.", "The remaining notes are on the crystal's structure and ground state.", "The crystal's relaxation began in space group P1 with 21 atoms in the primitive cell, and ended within 0.03 Å of the higher symmetry of space group Cm.", "The crystal lies 56 meV per atom above another structure of this formula, one built by analogy with a form of Nb₂O₅, in space group C2/c.", "Another structure of this formula, one from the Materials Project in space group C2/m, lies 42 meV per atom below the crystal."]}, "run_times": {"this_property": ["Our DFT code, r²SCAN single point with Bader charges (21 atoms, 150 k-points): 34 s on 16 vCPUs (AMD EPYC)."]}}